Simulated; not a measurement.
{"material": "amorphous Sb₂₄Ge₁₆Se₆₀", "family": "selector and phase-change alloys", "design": {"base": "Se", "second": "Ge", "second_percent": 16, "third": "Sb", "third_percent": 24, "fourth": null, "fourth_percent": 0}, "nominal_atomic_percent": {"Ge": 16.0, "Sb": 24.0, "Se": 60.0}, "method": "One cell of this glass, which learned potentials quenched from the melt and DFT then relaxed. One cell's values scatter about the glass's. The melts were cooled under a load, which was chosen to bring six trial glasses near their measured densities. So fast a quench leaves more disorder than a real glass has, and the composition may really crystallise or unmix. VASP then calculated the cells in r²SCAN+rVV10 at one k-point, without spin. A cell counts as relaxed if no force is over 0.15 eV/Å. A learned potential proposes how the ions follow a strain or a field, and directions in which it slides are pinned. That can leave one cell's modulus a fifth too high. The moduli are Voigt's averages, an upper bound. Neighbours are counted within 0.4 Å of the sum of their covalent radii but not across four-membered rings, and their means are over the atoms. The mean bond length averages each kind of bond's median. The formation energy is from the elements' crystals and molecules, whose runs had their own cutoff and k-meshes, with no correction. The electrons' responses are plain r²SCAN's. The spectrum is of independent electrons on a finer mesh, with the empty bands raised by HSE06's shift. Tauc's line is fitted where α is 100,000 to 400,000 per cm. The index is at 1550 nm, from that spectrum alone. The index leaves out the defects' absorption, below the Tauc gap or under 0.25 eV in r²SCAN. A nearly gapless cell's index can be a fifth from the others'.", "check_against_measurements": {"summary": "Against measurements on chalcogenide films and glasses, this method's mean error, and its root-mean-square error in a change, were: density 3% low and 4% (32 cases, and 1 with no value); Young's modulus 14% low and 20% (32 cases); index 7% high and 11% (18 cases); dielectric constant κ 4% high and 24% (8 cases, and 2 with no value); Tauc gap 22% low and 29% (27 cases). Over amorphous materials of all sorts, they were 1% high and 2% for 50 bond lengths, and 1% high and 13% for 53 coordination numbers. Between like materials the Tauc gap did no better than predicting no change. There were too few cases to judge dielectric constant κ. No formation energy or thermal conductivity was compared.", "properties": {"density": {"bar": "met", "least_change_taken_as_resolved": "10%"}, "Young's modulus": {"bar": "missed, with an error in a change of 20%, against a bar of 13% and 44% for predicting no change", "least_change_taken_as_resolved": "22%"}, "refractive index": {"bar": "missed, with an error in a change of 11%, against a bar of 3.5% and 22% for predicting no change", "least_change_taken_as_resolved": "13%"}, "mean bond length": {"bar": "missed, with an error in a change of 2.7% among films, against a bar of 2% and 22% for predicting no change", "least_change_taken_as_resolved": "4%"}, "mean coordination number": {"bar": "missed, with an error in a change of 13% (15% among films), against a bar of 10% and 69% for predicting no change", "least_change_taken_as_resolved": "17%"}}, "failed": {"Tauc gap, between like materials": "an error in a change of 29%, against a bar of 9% and 24% for predicting no change"}}, "atoms_in_the_cell": {"Ge": 16, "Sb": 24, "Se": 60}, "density_g_per_cm3": 4.848, "youngs_modulus_gpa": 15.361, "mean_coordination": 2.64, "mean_bond_length_angstrom": 2.538, "formation_energy_ev_per_atom": -0.185, "static_dielectric_constant": 18.795, "refractive_index": 3.04, "tauc_gap_ev": 1.353, "bulk_modulus_gpa": 14.095, "shear_modulus_gpa": 5.826, "electronic_dielectric_constant": 8.759, "hse06_gap_between_levels_at_gamma_ev": 1.47, "failures": [], "structure_from_the_learned_potential": {"cubic_cell_side_angstrom": 14.404, "positions_angstrom": {"Ge": [[12.657, 1.404, 10.083], [5.324, 9.84, 10.206], [2.973, 4.074, 6.812], [5.849, 6.401, 7.595], [10.242, 11.058, 5.657], [10.547, 13.028, 11.698], [12.12, 7.887, 5.728], [4.201, 5.23, 3.247], [12.225, 7.46, 2.634], [0.22, 11.621, 7.98], [2.748, 1.151, 2.425], [12.63, 10.257, 10.727], [1.206, 6.816, 1.435], [1.852, 5.613, 12.493], [13.651, 13.01, 13.118], [3.332, 10.521, 7.225]], "Sb": [[8.578, 3.576, 3.987], [11.183, 2.307, 12.184], [7.068, 13.103, 11.877], [5.253, 7.383, 0.488], [2.09, 1.009, 13.193], [8.99, 2.451, 7.881], [5.041, 12.893, 1.21], [9.138, 9.957, 10.044], [2.452, 12.154, 11.279], [2.449, 9.861, 2.469], [9.154, 6.193, 8.13], [11.66, 0.874, 4.048], [13.054, 2.23, 6.592], [8.736, 1.709, 0.463], [8.151, 5.058, 12.666], [4.405, 13.892, 4.926], [13.73, 14.207, 2.275], [1.089, 6.678, 6.345], [8.952, 7.254, 1.574], [7.16, 10.374, 7.199], [1.556, 0.923, 8.538], [4.923, 5.003, 11.488], [12.305, 5.616, 13.094], [11.08, 11.817, 2.626]], "Se": [[11.551, 0.622, 8.05], [10.95, 3.088, 2.927], [2.507, 7.292, 3.395], [6.199, 11.801, 9.173], [8.853, 11.152, 12.378], [0.32, 9.822, 9.779], [11.35, 11.908, 9.596], [9.359, 10.161, 3.661], [13.3, 3.242, 13.381], [14.168, 14.006, 10.959], [10.816, 4.645, 11.037], [1.479, 12.867, 14.087], [3.743, 0.049, 11.419], [7.688, 2.524, 12.542], [7.762, 7.052, 6.14], [10.52, 4.267, 6.877], [7.002, 2.491, 2.192], [11.163, 8.486, 0.795], [3.942, 1.993, 4.231], [12.207, 12.212, 5.007], [6.138, 6.66, 2.855], [10.963, 9.369, 7.172], [4.407, 10.626, 12.255], [1.166, 4.209, 5.276], [7.261, 4.502, 8.773], [13.15, 6.611, 7.427], [3.547, 7.157, 11.85], [4.868, 10.174, 1.765], [0.566, 0.488, 6.182], [5.053, 10.684, 5.601], [10.788, 6.531, 4.285], [13.464, 8.924, 4.024], [9.678, 13.97, 2.964], [12.253, 14.314, 0.104], [14.317, 6.642, 11.698], [8.095, 1.58, 5.614], [2.267, 5.001, 0.37], [6.383, 13.359, 3.347], [1.196, 8.9, 0.336], [3.648, 8.832, 8.838], [5.721, 4.868, 14.015], [7.564, 8.305, 14.08], [2.242, 5.619, 8.447], [7.01, 8.201, 10.5], [14.23, 3.007, 9.115], [4.084, 1.419, 0.479], [8.832, 14.309, 10.442], [13.579, 5.678, 1.853], [9.567, 4.895, 0.418], [4.948, 4.889, 5.704], [8.641, 12.457, 6.673], [2.708, 12.512, 8.471], [11.087, 8.397, 10.879], [7.662, 13.626, 0.05], [1.297, 10.209, 6.139], [0.608, 2.053, 2.021], [2.661, 13.186, 3.036], [12.772, 10.814, 13.058], [2.681, 3.592, 11.494], [3.761, 2.138, 7.916]]}}, "structure_relaxed_by_dft": {"cubic_cell_side_angstrom": 14.457, "positions_angstrom": {"Ge": [[12.804, 1.899, 10.054], [5.265, 10.075, 10.319], [3.128, 4.04, 6.651], [5.215, 6.968, 6.808], [9.908, 10.444, 5.048], [10.394, 13.266, 12.09], [12.346, 7.627, 5.799], [4.17, 5.183, 3.11], [12.736, 7.161, 2.714], [0.024, 11.868, 8.276], [2.568, 1.074, 2.541], [12.389, 10.534, 10.904], [1.725, 6.792, 1.354], [2.425, 5.326, 12.475], [13.811, 12.874, 13.47], [3.065, 10.661, 7.503]], "Sb": [[8.557, 3.46, 4.044], [11.29, 2.902, 12.024], [6.829, 13.207, 12.044], [5.698, 7.09, 0.231], [1.882, 1.236, 13.279], [9.045, 2.427, 7.986], [4.934, 12.945, 1.454], [8.986, 10.33, 9.948], [2.295, 12.054, 11.767], [2.244, 10.312, 1.892], [8.477, 6.397, 8.358], [11.52, 0.654, 4.58], [13.068, 2.52, 6.293], [9.145, 1.053, 1.124], [9.036, 6.063, 12.559], [4.27, 14.044, 5.201], [13.708, 14.055, 2.998], [1.235, 6.728, 6.317], [9.318, 7.207, 1.839], [6.849, 10.267, 7.193], [1.45, 1.231, 8.808], [5.749, 4.322, 11.175], [12.943, 5.777, 13.403], [10.295, 11.582, 1.804]], "Se": [[11.441, 1.147, 8.029], [10.869, 2.578, 2.899], [2.865, 7.397, 3.308], [6.124, 12.006, 9.201], [8.655, 11.28, 12.377], [0.012, 10.026, 10.002], [11.168, 12.316, 9.852], [8.548, 9.8, 3.233], [13.386, 3.209, 13.559], [13.877, 0.028, 10.975], [11.498, 5.334, 11.124], [1.666, 12.286, 0.152], [3.542, 14.346, 11.778], [8.415, 4.254, 10.729], [7.598, 7.405, 6.033], [10.039, 4.609, 7.103], [7.165, 2.335, 2.171], [11.554, 8.421, 1.093], [3.894, 2.013, 4.217], [11.791, 11.37, 3.945], [6.34, 6.325, 2.618], [10.841, 9.139, 6.82], [4.447, 10.649, 12.466], [1.278, 4.293, 5.176], [6.16, 5.245, 8.469], [13.417, 6.602, 7.607], [4.211, 6.492, 11.451], [4.823, 10.295, 1.69], [0.303, 0.588, 6.477], [4.679, 10.777, 5.748], [11.33, 6.045, 4.289], [13.96, 8.502, 4.238], [9.288, 13.693, 2.947], [12.264, 13.694, 0.853], [0.539, 6.511, 11.82], [8.199, 1.487, 5.694], [2.915, 4.979, 0.363], [6.227, 13.389, 3.665], [1.413, 8.678, 0.01], [3.553, 8.952, 9.087], [6.747, 4.871, 13.65], [7.973, 8.449, 14.447], [2.584, 5.646, 8.309], [7.009, 8.491, 10.616], [14.421, 3.393, 9.106], [3.818, 1.552, 0.597], [8.632, 0.381, 11.164], [14.171, 5.502, 1.774], [10.117, 4.995, 0.231], [5.111, 4.824, 5.434], [8.617, 11.997, 6.336], [2.51, 12.596, 8.821], [10.883, 8.679, 10.659], [7.333, 13.369, 0.212], [1.036, 10.409, 6.402], [0.358, 1.833, 2.236], [2.511, 13.253, 3.407], [12.488, 10.803, 13.253], [2.688, 3.104, 11.631], [3.784, 2.146, 7.852]]}}, "run_times": ["melt and quench on a learned NEP in LAMMPS, and an anneal on PET-MAD-S 1.6, 6 runs (100 atoms): 738 to 1,038 s each on 4 vCPUs (AMD EPYC, Intel Xeon).", "r²SCAN+rVV10 relaxation in VASP, 6 runs (100 atoms): 638 to 4,307 s each on 16 vCPUs (AMD EPYC, Intel Xeon).", "r²SCAN response to a field in VASP, 4 runs (100 atoms): 2,073 to 2,987 s each on 16 vCPUs (AMD EPYC, Intel Xeon).", "r²SCAN+rVV10 force constants in VASP, 4 runs (100 atoms): 579 to 727 s each on 16 vCPUs (AMD EPYC).", "r²SCAN+rVV10 elastic constants in VASP, 6 runs (100 atoms): 868 to 1,397 s each on 16 vCPUs (AMD EPYC).", "HSE06 levels in VASP, 4 runs (100 atoms): 180 to 241 s each on 16 vCPUs (AMD EPYC).", "r²SCAN optical spectrum in VASP, 4 runs (100 atoms): 613 to 719 s each on 16 vCPUs (AMD EPYC)."]}